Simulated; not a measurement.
{"series": "CHCHO* → HCO* + CH*, on the clean faces of conductors", "what_changes": "the face", "about": "These values are gathered from the members' own records, and the series may have further members that aren't given here. A pair of members is compared in the methods that have both. The methods disagree on it if two put it in opposite orders, each by more than any stated margin, and it's otherwise too close to tell if one is within that margin. Signs are counted likewise. A percentage is null where the mean size is within the margin. Agreement between methods doesn't show that they're right.", "quantities": [{"quantity": "the reaction's energy, in eV", "methods_and_checks": ["Plane-wave PAW DFT. rev-vdW-DF2 made the structures and vibrations, from starts that learned potentials proposed, and r²SCAN+rVV10, optB88-vdW and RPBE are single points on those structures. optB88-vdW is close kin to rev-vdW-DF2, so their agreement shows little, and RPBE has no dispersion, so it binds large fragments too weakly. A star marks what is adsorbed. Each fragment is alone in its cell on a clean face, where a film that grows is crowded and rough. Energies are electronic, with no zero-point energy unless they say so. Against 9 binding energies of H, O and small molecules on Ru, Rh and Ir, derived from measurements, the mean absolute error was 0.33 eV (29% of the mean size) in rev-vdW-DF2, 0.49 (43%) in r²SCAN+rVV10, 0.33 (29%) in optB88-vdW and 0.29 (25%) in RPBE. In rev-vdW-DF2, all of them were too strong. RPBE's error is mostly that of NH₃ and two alkanes, which it binds too weakly or not at all. In rev-vdW-DF2, 7 differences between them of over 0.2 eV (0.61 on average) were 25% off, and 100% had the right sign. So rev-vdW-DF2 missed our pass mark (0.2 eV and 25%, with differences under 50% off and 85% right in sign). Trends between faces are barely tested. No measured case had a halogen, a precursor or a large ligand, or was on Mo or a compound."], "members": [{"member": "Co(0001)", "rev-vdW-DF2": 0.24, "r²SCAN+rVV10": 0.85, "optB88-vdW": 0.25, "RPBE": 0.3}, {"member": "Cu(111)", "rev-vdW-DF2": 1.79, "r²SCAN+rVV10": 1.8, "optB88-vdW": 1.79, "RPBE": 1.77}, {"member": "Ir(100)", "rev-vdW-DF2": -0.62, "r²SCAN+rVV10": -0.67, "optB88-vdW": -0.52, "RPBE": -0.6}, {"member": "Ir(111)", "rev-vdW-DF2": -0.42, "r²SCAN+rVV10": -0.5, "optB88-vdW": -0.36, "RPBE": -0.4}, {"member": "Ir(211)", "rev-vdW-DF2": -0.44, "r²SCAN+rVV10": -0.53, "optB88-vdW": -0.38, "RPBE": -0.48}, {"member": "Mo(110)", "rev-vdW-DF2": -0.55, "r²SCAN+rVV10": -0.68, "optB88-vdW": -0.5, "RPBE": -0.53}, {"member": "Mo(111)", "rev-vdW-DF2": 0.36, "r²SCAN+rVV10": 0.34, "optB88-vdW": 0.5, "RPBE": 0.55}, {"member": "Mo(321)", "rev-vdW-DF2": -0.09, "r²SCAN+rVV10": -0.13, "optB88-vdW": -0.02, "RPBE": 0.01}, {"member": "Ni(111)", "rev-vdW-DF2": 0.09, "r²SCAN+rVV10": 0.4, "optB88-vdW": 0.11, "RPBE": 0.18}, {"member": "Pt(111)", "rev-vdW-DF2": -0.52, "r²SCAN+rVV10": -0.57, "optB88-vdW": -0.52, "RPBE": -0.7}, {"member": "Rh(100)", "rev-vdW-DF2": -0.69, "r²SCAN+rVV10": -0.77, "optB88-vdW": -0.58, "RPBE": -0.63}, {"member": "Rh(111)", "rev-vdW-DF2": -0.35, "r²SCAN+rVV10": -0.43, "optB88-vdW": -0.27, "RPBE": -0.26}, {"member": "Rh(211)", "rev-vdW-DF2": -0.44, "r²SCAN+rVV10": -0.71, "optB88-vdW": -0.21, "RPBE": 0.02}, {"member": "Ru(0001)", "rev-vdW-DF2": -0.2, "r²SCAN+rVV10": -0.29, "optB88-vdW": -0.13, "RPBE": -0.07}, {"member": "Ru(10-11)", "rev-vdW-DF2": -0.9, "r²SCAN+rVV10": -0.97, "optB88-vdW": -0.78, "RPBE": -0.81}, {"member": "Ru(10-15)", "rev-vdW-DF2": -0.46, "r²SCAN+rVV10": -0.54, "optB88-vdW": -0.28, "RPBE": -0.34}, {"member": "W(110)", "rev-vdW-DF2": -0.85, "r²SCAN+rVV10": -1.01, "optB88-vdW": -0.86, "RPBE": -0.89}], "agreement": {"margin": 0.05, "all methods but RPBE": {"on_each_member's_sign": {"agree": 16, "disagree": 0, "too_close_to_tell": 1}, "on_each_pair's_order": {"agree": 117, "disagree": 7, "too_close_to_tell": 12}}, "all methods": {"on_each_member's_sign": {"agree": 15, "disagree": 0, "too_close_to_tell": 2}, "on_each_pair's_order": {"agree": 112, "disagree": 11, "too_close_to_tell": 13}}, "r²SCAN+rVV10 against rev-vdW-DF2": {"on_each_member's_sign": {"agree": 17, "disagree": 0}, "on_each_pair's_order": {"agree": 120, "disagree": 3, "too_close_to_tell": 13}, "mean_difference": -0.0212, "mean_absolute_difference_as_percent_of_the_mean_size": 24.6, "mean_absolute_difference_in_changes_between_members_as_percent_of_their_mean_size": 28.2}, "optB88-vdW against rev-vdW-DF2": {"on_each_member's_sign": {"agree": 16, "disagree": 0, "too_close_to_tell": 1}, "on_each_pair's_order": {"agree": 124, "disagree": 1, "too_close_to_tell": 11}, "mean_difference": 0.0759, "mean_absolute_difference_as_percent_of_the_mean_size": 14.5, "mean_absolute_difference_in_changes_between_members_as_percent_of_their_mean_size": 12.2}, "RPBE against rev-vdW-DF2": {"on_each_member's_sign": {"agree": 15, "disagree": 0, "too_close_to_tell": 2}, "on_each_pair's_order": {"agree": 121, "disagree": 4, "too_close_to_tell": 11}, "mean_difference": 0.0688, "mean_absolute_difference_as_percent_of_the_mean_size": 19.2, "mean_absolute_difference_in_changes_between_members_as_percent_of_their_mean_size": 21.7}}}, {"quantity": "the barrier, as the rise from the reactants to the highest of them, the top and the products, in eV", "methods_and_checks": ["Plane-wave PAW DFT. rev-vdW-DF2 made the structures and vibrations, from starts that learned potentials proposed, and r²SCAN+rVV10, optB88-vdW and RPBE are single points on those structures. optB88-vdW is close kin to rev-vdW-DF2, so their agreement shows little, and RPBE has no dispersion, so it binds large fragments too weakly. A star marks what is adsorbed. Each fragment is alone in its cell on a clean face, where a film that grows is crowded and rough. Energies are electronic, with no zero-point energy unless they say so. Against 15 barriers of small molecules on Ru, Rh, Ir and NiAl, derived from measurements (three are those of functionals that match molecular beams, one of them RPBE), the mean absolute error was 0.41 eV (46% of the mean size) in rev-vdW-DF2, 0.50 (55%) in r²SCAN+rVV10, 0.35 (39%) in optB88-vdW and 0.16 (18%) in RPBE. On average rev-vdW-DF2 put the 7 from the gas 0.56 eV (77%) too low, the 5 splittings on the surface 0.29 eV (31%) too low and the 3 recombinations 0.28 eV (22%) too high. In rev-vdW-DF2, 29 differences between them of over 0.2 eV (0.87 on average) were 58% off, and 86% had the right sign. So rev-vdW-DF2 missed our pass mark (0.2 eV and 25%, with differences under 50% off and 85% right in sign). RPBE met it. Trends between faces are barely tested. No measured case had a halogen, a precursor or a large ligand, or was on Mo or a silicide."], "members": [{"member": "Co(0001)", "rev-vdW-DF2": 0.69, "r²SCAN+rVV10": 1.06, "optB88-vdW": 0.73, "RPBE": 0.73}, {"member": "Cu(111)", "rev-vdW-DF2": 1.86, "r²SCAN+rVV10": 1.89, "optB88-vdW": 1.89, "RPBE": 1.92}, {"member": "Ir(100)", "rev-vdW-DF2": 1.0, "r²SCAN+rVV10": 1.11, "optB88-vdW": 1.01, "RPBE": 0.88}, {"member": "Ir(111)", "rev-vdW-DF2": 0.6, "r²SCAN+rVV10": 0.59, "optB88-vdW": 0.69, "RPBE": 0.66}, {"member": "Ir(211)", "rev-vdW-DF2": 0.98, "r²SCAN+rVV10": 1.02, "optB88-vdW": 1.07, "RPBE": 1.03}, {"member": "Mo(110)", "rev-vdW-DF2": 0.68, "r²SCAN+rVV10": 0.63, "optB88-vdW": 0.74, "RPBE": 0.71}, {"member": "Mo(111)", "rev-vdW-DF2": 0.71, "r²SCAN+rVV10": 0.7, "optB88-vdW": 0.85, "RPBE": 1.0}, {"member": "Mo(321)", "rev-vdW-DF2": 0.91, "r²SCAN+rVV10": 0.98, "optB88-vdW": 0.97, "RPBE": 0.93}, {"member": "Ni(111)", "rev-vdW-DF2": 0.77, "r²SCAN+rVV10": 0.91, "optB88-vdW": 0.82, "RPBE": 0.85}, {"member": "Pt(111)", "rev-vdW-DF2": 0.82, "r²SCAN+rVV10": 0.78, "optB88-vdW": 0.93, "RPBE": 0.92}, {"member": "Rh(100)", "rev-vdW-DF2": 1.14, "r²SCAN+rVV10": 1.2, "optB88-vdW": 1.24, "RPBE": 1.1}, {"member": "Rh(111)", "rev-vdW-DF2": 0.55, "r²SCAN+rVV10": 0.55, "optB88-vdW": 0.64, "RPBE": 0.62}, {"member": "Rh(211)", "rev-vdW-DF2": 0.83, "r²SCAN+rVV10": 0.81, "optB88-vdW": 0.95, "RPBE": 1.05}, {"member": "Ru(0001)", "rev-vdW-DF2": 0.44, "r²SCAN+rVV10": 0.44, "optB88-vdW": 0.52, "RPBE": 0.52}, {"member": "Ru(10-11)", "rev-vdW-DF2": 0.65, "r²SCAN+rVV10": 0.72, "optB88-vdW": 0.76, "RPBE": 0.63}, {"member": "Ru(10-15)", "rev-vdW-DF2": 0.78, "r²SCAN+rVV10": 0.92, "optB88-vdW": 0.81, "RPBE": 0.56}, {"member": "W(110)", "rev-vdW-DF2": 0.62, "r²SCAN+rVV10": 0.61, "optB88-vdW": 0.6, "RPBE": 0.62}], "agreement": {"margin": 0.05, "all methods but RPBE": {"on_each_member's_sign": {"agree": 17, "disagree": 0}, "on_each_pair's_order": {"agree": 101, "disagree": 11, "too_close_to_tell": 24}}, "all methods": {"on_each_member's_sign": {"agree": 17, "disagree": 0}, "on_each_pair's_order": {"agree": 85, "disagree": 24, "too_close_to_tell": 27}}, "r²SCAN+rVV10 against rev-vdW-DF2": {"on_each_member's_sign": {"agree": 17, "disagree": 0}, "on_each_pair's_order": {"agree": 109, "disagree": 6, "too_close_to_tell": 21}, "mean_difference": 0.0524, "mean_absolute_difference_as_percent_of_the_mean_size": 8.3, "mean_absolute_difference_in_changes_between_members_as_percent_of_their_mean_size": 32.1}, "optB88-vdW against rev-vdW-DF2": {"on_each_member's_sign": {"agree": 17, "disagree": 0}, "on_each_pair's_order": {"agree": 112, "disagree": 0, "too_close_to_tell": 24}, "mean_difference": 0.07, "mean_absolute_difference_as_percent_of_the_mean_size": 8.8, "mean_absolute_difference_in_changes_between_members_as_percent_of_their_mean_size": 15.7}, "RPBE against rev-vdW-DF2": {"on_each_member's_sign": {"agree": 17, "disagree": 0}, "on_each_pair's_order": {"agree": 96, "disagree": 13, "too_close_to_tell": 27}, "mean_difference": 0.0412, "mean_absolute_difference_as_percent_of_the_mean_size": 10.7, "mean_absolute_difference_in_changes_between_members_as_percent_of_their_mean_size": 38.8}}}]}